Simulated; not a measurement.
{"formula": "Sr2InAlO5", "space_group": "Cmc2_1", "property": "phonon spectrum", "method": {"name": "harmonic phonons by finite displacements in r²SCAN", "program": "The DFT code for the forces and phonopy 4.13 for the interpolation, with our own scripts for the force constants and sums", "known_error": "In our tests of r²SCAN on insulators without moments, the highest optical frequency at Γ, without any longitudinal shift, was typically 1.3% from the measured one (91 crystals) and the entropy at 298 K 1.2% (62), with nine in ten within about 6 and 4%, but one soft polar mode was 30% too low."}, "notes": ["The force constants are from frozen waves at 6 distinct wavevectors, on a superlattice that is at least 6 Å across.", "The LO–TO splitting is from Born charges and ε∞ found by perturbation theory with r²SCAN.", "The optical frequencies at Γ are without the shift of the longitudinal modes.", "On a superlattice under 10 Å across the displacements may be off by 5% or more, since it has few of the long waves on which they rest.", "The sums over the modes are given whether or not the crystal survives to each temperature, and leave out anharmonicity and thermal expansion.", "An instability between the calculated wavevectors could be missed, as could a weak one to a uniform strain.", "The Debye temperature is that of a Debye spectrum with the same mean frequency, and can lie far from the usual one, which rests on the sound waves.", "The dispersion's lines are in the reciprocal axes of the conventional cell, and run from Γ up to the wave that doubles the primitive cell. A point with * is interpolated, which is least sure for the lowest branches, and can make a real mode imaginary. At ζ = 0 the longitudinal modes have their shift for that direction. On a superlattice under 10 Å across, a low mode with * can be off by half or more, as one was in our test of HfVGe.", "Wavevectors q are in the reciprocal axes of the conventional cell. After ≡ comes the shortest equivalent one.", "The remaining notes are on the crystal's structure and ground state.", "The gap in r²SCAN is typically 20 to 30% too narrow, by our tests."], "structure": {"cell": {"a": 3.3, "b": 14.096, "c": 10.668}, "sites": [["Sr", "4a", 0, 0.1026, 0], ["Sr", "4a", 0, 0.137, 0.3526], ["In", "4a", 0, 0.2121, 0.6424], ["Al", "4a", 0, 0.4506, 0.2368], ["O", "4a", 0, 0.043, 0.6626], ["O", "4a", 0, 0.287, 0.0092], ["O", "4a", 0, 0.3243, 0.2738], ["O", "4a", 0, 0.3596, 0.6702], ["O", "4a", 0, 0.4971, 0.8843]], "relaxed_in": "r²SCAN", "starting_structure": "a calculated one from the Alexandria database"}, "values": {"has_imaginary_modes": false, "highest_frequency_cm-1": 812, "optical_frequencies_at_gamma_cm-1": [79, 86, 91, 97, 105, 110, 112, 112, 114, 119, 159, 161, 163, 171, 182, 198, 210, 211, 213, 217, 239, 285, 289, 291, 292, 300, 302, 310, 338, 342, 350, 354, 361, 384, 386, 388, 398, 424, 442, 467, 513, 524, 534, 544, 570, 623, 627, 658, 658, 760, 804], "highest_longitudinal_frequency_at_gamma_cm-1": 812, "frequencies_at_zone_boundary_cm-1": {"q = (1, 0, 0) ≡ (0, 1, 0)": [42, 43, 77, 77, 77, 78, 94, 101, 103, 109, 113, 115, 126, 127, 159, 169, 172, 179, 205, 208, 208, 212, 228, 238, 287, 290, 292, 295, 298, 305, 333, 346, 348, 350, 360, 367, 385, 388, 405, 409, 444, 485, 493, 499, 528, 531, 552, 570, 658, 658, 661, 661, 764, 803], "q = (0, 0, 1/2)": [50, 50, 50, 50, 67, 67, 107, 107, 108, 108, 116, 116, 133, 133, 168, 168, 187, 187, 209, 209, 210, 210, 232, 232, 289, 289, 291, 291, 301, 301, 318, 318, 352, 352, 377, 377, 386, 386, 407, 407, 437, 437, 503, 503, 531, 531, 571, 571, 625, 625, 658, 658, 800, 800], "q = (1, 0, 1/2) ≡ (0, 1, 1/2)": [53, 53, 68, 68, 84, 84, 88, 88, 100, 100, 114, 114, 141, 141, 153, 153, 189, 189, 196, 196, 210, 210, 235, 235, 287, 287, 293, 293, 301, 301, 338, 338, 350, 350, 364, 364, 386, 386, 403, 403, 470, 470, 495, 495, 530, 530, 561, 561, 656, 656, 658, 658, 787, 787], "q = (1/2, 1/2, 0)": [81, 88, 110, 112, 114, 122, 127, 133, 140, 142, 150, 153, 182, 182, 201, 206, 208, 228, 242, 243, 265, 266, 270, 280, 280, 288, 292, 297, 318, 318, 350, 353, 374, 380, 394, 411, 413, 431, 447, 452, 464, 465, 475, 483, 513, 516, 578, 580, 584, 596, 666, 668, 742, 748], "q = (1/2, 1/2, 1/2)": [86, 86, 111, 111, 118, 118, 130, 130, 142, 142, 150, 150, 188, 188, 195, 195, 221, 221, 244, 244, 263, 263, 278, 278, 283, 283, 293, 293, 319, 319, 352, 352, 378, 378, 402, 402, 419, 419, 450, 450, 467, 467, 479, 479, 514, 514, 579, 579, 590, 590, 667, 667, 745, 745]}, "dispersion_cm-1": {"(ζ, 0, 0)": {"ζ = 0": [0, 0, 0, 79, 86, 91, 97, 105, 111, 111, 112, 114, 120, 159, 161, 163, 171, 182, 198, 211, 213, 217, 222, 239, 285, 289, 291, 299, 300, 310, 326, 338, 342, 350, 354, 361, 386, 388, 398, 424, 442, 467, 506, 513, 524, 534, 544, 570, 623, 627, 658, 726, 760, 804], "ζ = 1/2*": [81, 88, 110, 113, 114, 123, 126, 132, 138, 143, 152, 153, 181, 182, 200, 205, 208, 231, 242, 244, 268, 268, 269, 274, 279, 284, 295, 297, 319, 319, 349, 352, 376, 384, 399, 400, 413, 434, 448, 451, 459, 471, 474, 483, 513, 517, 578, 579, 584, 596, 666, 668, 742, 748], "ζ = 1": [42, 43, 77, 77, 77, 78, 94, 101, 103, 109, 113, 115, 126, 127, 159, 169, 172, 179, 205, 208, 208, 212, 228, 238, 287, 290, 292, 295, 298, 305, 333, 346, 348, 350, 360, 367, 385, 388, 405, 409, 444, 485, 493, 499, 528, 531, 552, 570, 658, 658, 661, 661, 764, 803]}, "(0, ζ, 0)": {"ζ = 0": [0, 0, 0, 79, 86, 91, 97, 105, 110, 111, 112, 117, 119, 159, 161, 169, 176, 182, 199, 210, 211, 213, 217, 242, 285, 289, 292, 300, 302, 310, 318, 340, 342, 350, 354, 384, 386, 388, 388, 424, 442, 467, 483, 523, 524, 544, 546, 574, 627, 658, 658, 676, 760, 812], "ζ = 1/2*": [36, 42, 47, 72, 82, 86, 87, 97, 103, 109, 110, 118, 140, 143, 156, 168, 173, 181, 202, 208, 211, 212, 221, 242, 289, 289, 294, 294, 299, 304, 328, 341, 349, 350, 352, 381, 384, 388, 397, 416, 442, 474, 490, 506, 530, 538, 549, 572, 640, 658, 658, 673, 762, 807], "ζ = 1": [42, 43, 77, 77, 77, 78, 94, 101, 103, 109, 113, 115, 126, 127, 159, 169, 172, 179, 205, 208, 208, 212, 228, 238, 287, 290, 292, 295, 298, 305, 333, 346, 348, 350, 360, 367, 385, 388, 405, 409, 444, 485, 493, 499, 528, 531, 552, 570, 658, 658, 661, 661, 764, 803]}, "(0, 0, ζ)": {"ζ = 0": [0, 0, 0, 79, 86, 93, 97, 105, 110, 111, 112, 114, 119, 159, 163, 171, 171, 190, 198, 210, 211, 217, 225, 239, 289, 290, 291, 292, 300, 302, 310, 338, 350, 354, 361, 380, 384, 388, 398, 415, 424, 463, 480, 513, 530, 534, 570, 572, 623, 628, 658, 658, 796, 804], "ζ = 1/4*": [26, 26, 33, 69, 73, 92, 100, 102, 109, 113, 114, 118, 119, 148, 165, 171, 180, 190, 201, 210, 211, 215, 227, 237, 289, 290, 290, 292, 300, 302, 312, 328, 350, 353, 370, 380, 384, 387, 400, 413, 427, 452, 490, 511, 530, 533, 570, 572, 624, 627, 658, 658, 797, 803], "ζ = 1/2": [50, 50, 50, 50, 67, 67, 107, 107, 108, 108, 116, 116, 133, 133, 168, 168, 187, 187, 209, 209, 210, 210, 232, 232, 289, 289, 291, 291, 301, 301, 318, 318, 352, 352, 377, 377, 386, 386, 407, 407, 437, 437, 503, 503, 531, 531, 571, 571, 625, 625, 658, 658, 800, 800]}}, "density_of_states": {"bin_width_cm-1": 50, "percent_of_modes": [1, 8, 13, 11, 8, 9, 8, 10, 6, 7, 6, 3, 2, 3, 1, 3, 0]}, "mean_frequency_cm-1": 326, "mean_frequency_by_element_cm-1": {"Sr": 146, "In": 172, "Al": 439, "O": 407}, "debye_temperature_of_the_mean_frequency_K": 626, "widest_gap_cm-1": 16, "branch_groups": [{"branches": 52, "range_cm-1": [0, 726], "kinetic_energy_percent": {"O": 55, "Sr": 23, "In": 12}}, {"branches": 2, "range_cm-1": [742, 812], "kinetic_energy_percent": {"O": 60, "Al": 40}}], "zero_point_energy_meV_per_atom": 60.7, "vibrational_free_energy_meV_per_atom": {"50 K": 60, "100 K": 59, "200 K": 48, "298 K": 30, "600 K": -63, "1000 K": -242}, "vibrational_entropy_J_per_K_mol_atoms": {"50 K": 1.5, "100 K": 5.5, "200 K": 14.1, "298 K": 21.3, "600 K": 36.6, "1000 K": 48.9}, "isochoric_heat_capacity_J_per_K_mol_atoms": {"50 K": 3.4, "100 K": 8.7, "200 K": 16.2, "298 K": 19.8, "600 K": 23.4, "1000 K": 24.4}, "isochoric_specific_heat_at_298_K_J_per_g_K": 0.449, "mean_on_site_force_constant_N_per_m": {"Sr": 131, "In": 271, "Al": 380, "O": 178}, "rms_displacement_along_one_axis_at_298_K_Å": {"Sr": 0.083, "In": 0.073, "Al": 0.076, "O": 0.084}, "rms_displacement_along_one_axis_at_0_K_Å": {"Sr": 0.04, "In": 0.034, "Al": 0.045, "O": 0.056}, "rms_displacement_by_axis_at_298_K_Å": {"Sr": {"a": 0.07, "b": 0.088, "c": 0.089}, "In": {"a": 0.06, "b": 0.078, "c": 0.079}, "Al": {"a": 0.064, "b": 0.088, "c": 0.074}, "O": {"a": 0.077, "b": 0.089, "c": 0.086}}}, "ground_state": {"method": "r²SCAN", "program": "dft", "energy_above_hull_meV_per_atom": 66, "magnetic_order": "none"}, "notes_on_the_results": {"notes": ["The zone's boundary is listed only where a wave doubles the cell. The softest mode there has 46% of its kinetic energy on Sr, 25% on In, 17% on O and 13% on Al."]}, "run_times": {"this_property": ["r²SCAN single point (18 atoms, 80 k-points): 45 s on 4 vCPUs (Intel Xeon).", "r²SCAN single point, 144 runs: from 5 s (18 atoms, 80 k-points) to 63 s (36 atoms, 40 k-points) on 16 vCPUs, summing to 56 min.", "r²SCAN DFPT permittivity and Born charges with their ground state (18 atoms, 81 k-points, further k-points of its own for the field's response): 15 s on 16 vCPUs (Intel Xeon).", "phonopy, phonon spectrum and thermal properties from given force constants (18 atoms): 6 s on 4 vCPUs (AMD EPYC).", "phonopy, phonon density of states from given force constants (18 atoms): 3 s on 4 vCPUs (AMD EPYC).", "phonopy, phonon dispersion from given force constants (18 atoms): 2 s on 4 vCPUs (AMD EPYC).", "Together these used 15 vCPU-hours."]}}